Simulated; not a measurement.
{"formula": "SrMg3TiN4", "space_group": "I4_1/a", "property": "point defect", "of": {"defect": "Sr vacancy"}, "method": {"name": "DD-RSH-CAM supercell at one k-point, with the atoms held where r²SCAN left them after a search in PBEsol, and corrected for its size", "program": "VASP 6.6.1, with our DFT code for the band gap and the permittivities, and pydefect 0.10.1 for the correction"}, "notes": ["Charges from +4 to −2 were calculated, in a supercell of 72 atoms whose images lie 10.8 Å apart. There, at one mean-value k-point, away from Γ, VASP relaxed 51 defect structures with PBEsol, and then, with r²SCAN, the best at each charge that the defect held. A relaxation stops, often at its first step in the second functional, once it is predicted to gain under 4 meV more in the first or 8 meV in the second, and that gain is counted. One that runs out of steps may have up to 50 meV left. The size correction (after Kumagai and Oba) uses a static permittivity of 15 to 22 by axis.", "VASP then ran DD-RSH-CAM on six of the defect's structures and on the perfect cell, with the atoms held. Those are the states that were stable in r²SCAN or might become so, and the hybrid hasn't tested any other charge. The valence-band top is the perfect cell's highest level, moved by r²SCAN's step from its k-point to the true top, and the gap of 4.1 eV is DD-RSH-CAM's by our DFT code. DD-RSH-CAM's share of exact exchange falls from 100% at short range to 19% at long range, which is the inverse of the crystal's electronic permittivity, and is half way between at 0.4 Å. Where a band edge is made of d levels whose shell isn't full, DD-RSH-CAM's gap can be far too wide: by 1 to 3 eV in the monoxides from MnO to NiO (Liu et al., 2020, J. Phys.: Condens. Matter 32, 015502). In our tests it is 0.7 eV too wide in TiO₂, whose shell is empty, and in LiCoO₂, whose cobalt has no moment, it is 6.5 eV where HSE06 gives 4.2.", "At a charge of 0 or above, the vacancy's holes can bond the anions around it in many ways. So further starting structures brought those anions together, or moved one towards the empty site. The most promising new structures, if any, were also relaxed in r²SCAN, and count where it finds them clearly lower. A still lower one isn't ruled out.", "Only the nearest neighbours are listed, so longer bonds may be left out.", "The remaining notes are on the crystal's structure and ground state.", "The gap in r²SCAN is typically 20 to 30% too narrow, by our tests."], "caution": "Some of these results are doubtful; see the notes after them.", "structure": {"origin_choice": 2, "cell": {"a": 11.845, "c": 13.731}, "sites": [["Sr", "16f", 0.2446, 0.0042, 0.3155], ["Mg", "16f", 0.0158, 0.4021, 0.8177], ["Mg", "16f", 0.023, 0.4083, 0.5596], ["Mg", "16f", 0.0237, 0.4078, 0.0626], ["Ti", "16f", 0.0273, 0.4205, 0.31], ["N", "16f", 0.0631, 0.0862, 0.4276], ["N", "16f", 0.0657, 0.0787, 0.1943], ["N", "16f", 0.0758, 0.0759, 0.6864], ["N", "16f", 0.0848, 0.0837, 0.9422]], "relaxed_in": "r²SCAN", "starting_structure": "a guess, made by putting other elements into another crystal's structure, and relaxing or resizing it with learned potentials"}, "values": {"host_band_gap_eV": 4.07, "stable_charges": null, "transition_levels": [{"charges": "+3/+2", "above_valence_band_eV": null, "below_conduction_band_eV": null}, {"charges": "+2/-2", "above_valence_band_eV": null, "below_conduction_band_eV": null}]}, "ground_state": {"method": "r²SCAN", "program": "our DFT code", "energy_above_hull_meV_per_atom": 0, "magnetic_order": "none"}, "notes_on_the_results": {"notes": ["As the Fermi level rises through the gap, the defect's charge seems to go from +3 to +2, then −2. (+3/+2) isn't settled, and came out 0.76 eV above the valence-band top and 3.31 eV below the conduction-band bottom. (+2/−2) isn't settled: at a charge of 0, a further hole may well be held like the one before it, but this method can't show by how much. The charge of +2 may not be stable at all, since the state at a charge of −1 may lie lower.", "Counting from the valence-band top, the study from r²SCAN's energies, in HSE06's gap of 3.6 eV, has (+3/−2) unsettled at 0.41 eV. Not all of that study's levels are settled.", "At a charge of −2, its 8 nearest N (at first 2.76 to 3.10 Å away) move about 0.1 Å outwards, its 3 nearest Mg (at first 3.34 Å away) move about 0.05 Å inwards, and its 3 nearest Ti (at first 3.34 Å away) move by under 0.05 Å on average. At a charge of +2, one N atom nearby moves 1.7 Å, and then has 1 N at 1.26 Å, while one other N atom moves 1.0 Å towards the site. At a charge of +3, with one unpaired electron and 75% of the atoms' spin on two N, one N atom nearby moves 1.8 Å, and then has 1 N at 1.20 Å, while one other N atom moves 1.0 Å towards the site.", "At a charge of +3, DD-RSH-CAM leaves a force of 1.4 eV/Å, net of any in the perfect cell, on an atom, so that state might gain up to some tenths of an eV by relaxing.", "These further numbers aren't settled. By DD-RSH-CAM's own states, at +4, +3, +2, +1, 0 and −2, (+2/−2) lies 0.89 eV above the valence-band top."], "on_the_method": {"known_error": "This sort of defect wasn't checked systematically, but donors' levels deeper than 0.1 eV were 0.4 eV from measured ones on average, and anion vacancies' 0.2 eV."}}, "run_times": {"this_property": ["Our DFT code, r²SCAN DFPT permittivity and Born charges with their ground state (72 atoms, 16 k-points, further k-points of its own for the field's response): 98 s on 16 vCPUs (Intel Xeon).", "Our DFT code, RPA@r²SCAN dielectric matrix at one q-point with its ground state (72 atoms, 1 k-point, 4,018 empty bands, 100 eV screening cutoff): 14 min on 16 vCPUs (Intel Xeon).", "Our DFT code, DD-RSH-CAM single point (72 atoms, 2×2×2 k-mesh): 4.6 min on 32 vCPUs (Intel Xeon).", "Our DFT code, DD-RSH-CAM's screened stand-in single point with band energies (72 atoms, 2×2×2 k-mesh, bands at 2 k-points): 8.8 min on 32 vCPUs (Intel Xeon).", "Our DFT code, r²SCAN single point (72 atoms, 16 k-points): 14 s on 16 vCPUs (Intel Xeon).", "Our DFT code, HSE06 single point with band energies (72 atoms, 2×2×2 k-mesh, bands at 2 k-points): 4.5 min on 32 vCPUs (Intel Xeon).", "Our DFT code, r²SCAN single point with band energies (72 atoms, 3×3×3 k-mesh, bands at 4 k-points): 13 s on 16 vCPUs (AMD EPYC).", "Our DFT code, r²SCAN DFPT Γ-point phonons, permittivity and Born charges with their ground state (72 atoms, 16 k-points, further k-points of its own for the field's response): 10 min on 16 vCPUs (Intel Xeon).", "pydefect, finite-size charge corrections, 48 runs: 2 to 4 s each on 4 vCPUs, summing to 1.7 min.", "Its runs, timed or not, include those on the perfect crystal, and the semilocal search for the defect's structures."]}}